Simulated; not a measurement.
{"formula": "Zn(BF4)2", "space_group": "C2/m", "property": "band gap under pressure", "method": {"name": "r²SCAN+rVV10, from cells of slightly less and more volume with the shape and atoms relaxed, at 0 K", "program": "dft", "known_error": "In our tests of r²SCAN on nine mostly stiff crystals without moments, the gap's dE/d ln V was on average 1.0 eV from the measured one and its dE/dP 7 meV per GPa, though a soft crystal's error per GPa can be many times that."}, "notes": ["Its molecules, chains or layers are only weakly bound to one another, so the modulus, and any slope per GPa, is rough.", "The remaining notes are on the crystal's structure and ground state.", "The gap of a halide in r²SCAN+rVV10 is typically 25 to 35% too narrow, by our tests."], "caution": "Some of these results are doubtful; see the notes after them.", "structure": {"cell": {"a": 9.294, "b": 5.84, "c": 4.668, "beta": 101.31}, "sites": [["Zn", "2a", 0, 0, 0], ["B", "4i", 0.1982, 0, 0.6658], ["F", "4i", 0.1616, 0, 0.3547], ["F", "4i", 0.3445, 0, 0.7566], ["F", "8j", 0.127, 0.1904, 0.7709]], "relaxed_in": "r²SCAN+rVV10", "starting_structure": "a calculated one from the Alexandria database"}, "values": {"gap_slope_with_pressure_meV_per_GPa": 49.5, "gap_slope_with_log_volume_eV": -0.77, "least_direct_gap_slope_with_log_volume_eV": -0.77, "hydrostatic_bulk_modulus_GPa": 15.6}, "ground_state": {"method": "r²SCAN+rVV10", "program": "dft", "energy_above_hull_meV_per_atom": 42, "band_gap_eV": 7.23, "magnetic_order": "none"}, "notes_on_the_results": {"notes": ["With 2% less and more volume (steps of 0.02 in ln V), and the shape and atoms relaxed, the pressure changes by +0.34 and −0.29 GPa, which is a bulk modulus of 15.6 GPa. Each 1% of volume changes a by 0.33%, b by 0.71% and c by −0.08%, and the angles too.", "The r²SCAN+rVV10 gap changes by +16 meV when squeezed and by −15 meV when stretched, so dE/d ln V is −0.77 eV and dE/dP is 49.5 meV per GPa.", "The gap stays direct, so the least direct gap has nearly the same slope.", "A slope of under 1 eV in the volume is within the method's error, so even its sign is unsure.", "The remaining notes are on the crystal's structure and ground state.", "The crystal lies 42 meV per atom above another structure of this formula, one from our own calculations in space group P-3."]}, "run_times": {"this_property": ["r²SCAN+rVV10 relaxation in a fixed cell, 9 runs (11 atoms, 324 k-points): from 6 s (1 step) to 16 s (5 steps) on 16 vCPUs (Intel Xeon), summing to 94 s.", "r²SCAN+rVV10 single point with band energies, 3 runs (11 atoms, bands at 76 k-points): from 12 s (72 k-points) to 12 s (64 k-points) on 4 vCPUs (Intel Xeon), summing to 36 s.", "Together these used 27 vCPU-minutes."]}}